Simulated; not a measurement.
{"formula": "C16H12N6O2", "space_group": "P2_1/c", "property": "band gap", "method": {"name": "HSE06, without phonons or spin–orbit coupling, but for the values that name the coupling", "program": "dft", "known_error": "In our tests on crystals of molecules or rare-gas atoms, HSE06's gap was 2 to 4.6 eV narrower than our G₀W₀'s and 3.8 narrower than one measured band gap, though 0.3 above one edge of absorption."}, "notes": ["Coordinates of k are in the reciprocal axes of the conventional cell."], "structure": {"cell": {"a": 4.68, "b": 27.832, "c": 5.457, "beta": 107.59}, "sites": [["C", "4e", -0.0166, 0.1968, 0.1984], ["C", "4e", 0.104, 0.6479, 0.7496], ["C", "4e", 0.1397, 0.1356, 0.961], ["C", "4e", 0.183, 0.1607, 0.1905], ["C", "4e", 0.2538, 0.7064, 0.5212], ["C", "4e", 0.3435, 0.0977, 0.9366], ["C", "4e", 0.3666, 0.509, 0.8915], ["C", "4e", 0.462, 0.5438, 0.7274], ["H", "4e", 0.0105, 0.2172, 0.3731], ["H", "4e", 0.1423, 0.6289, 0.9307], ["H", "4e", 0.2063, 0.5275, 0.9698], ["H", "4e", 0.2469, 0.0207, 0.2745], ["H", "4e", 0.4132, 0.7348, 0.5201], ["H", "4e", 0.3682, 0.1525, 0.3597], ["O", "4e", 0.289, 0.5488, 0.4827], ["N", "4e", 0.2983, 0.6826, 0.7422], ["N", "4e", 0.3084, 0.0724, 0.7125], ["N", "4e", 0.4205, 0.5852, 0.3737]], "relaxed_in": "r²SCAN+rVV10", "starting_structure": "a measured one from the Crystallography Open Database"}, "values": {"band_gap_eV": 4.28, "gap_type": "indirect", "valence_top_at": "zone-boundary point k = (0.5, 0, 0)", "conduction_bottom_at": "Γ", "least_direct_gap_eV": 4.51, "least_direct_gap_at": "zone-boundary point k = (0.5, 0, −0.5)", "band_gap_with_spin_orbit_eV": 4.28}, "ground_state": {"method": "r²SCAN+rVV10", "program": "dft", "energy_above_hull_meV_per_atom": 301, "band_gap_eV": 3.37, "magnetic_order": "none"}, "notes_on_the_results": {"notes": ["Spin–orbit coupling doesn't change the gap in r²SCAN on this structure, and so is taken not to change HSE06's.", "The remaining notes are on the crystal's structure and ground state.", "Its volume ends 7% smaller than in the measured structure from which it began. The calculation leaves out thermal and zero-point expansion."]}, "run_times": {"this_property": ["HSE06 single point with band energies (72 atoms, 12 k-points, bands at 7 k-points): 43 s on 32 vCPUs (Intel Xeon).", "r²SCAN single point, 2 runs (72 atoms): 12 s (20 k-points) and 29 s (56 k-points) on 16 vCPUs (Intel Xeon).", "r²SCAN single point with band energies, 2 runs (72 atoms, 20 k-points): 29 s (bands at 30 k-points) and 32 s (bands at 62 k-points) on 16 vCPUs (Intel Xeon).", "r²SCAN+SOC single point with band energies (72 atoms, 20 k-points, with a search for the band edges over many further k-points): 56 s on 16 vCPUs (Intel Xeon).", "Together these used 65 vCPU-minutes.", "Of these, the runs added for a study of the band edges with spin–orbit coupling (methods run: r²SCAN, r²SCAN+SOC) used 42 vCPU-minutes.", "A calculation may also rest on runs that weren't added for it."]}}